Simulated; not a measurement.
{"formula": "Mo3MnB4", "space_group": "Pmm2", "property": "optical response and colour of a metal", "method": {"name": "r²SCAN", "program": "dft", "known_error": "In our tests on 21 metals, its reflectance near 633 nm missed the measured one by 4 percentage points in the median, but by 19 to 28 in copper, TiN and AuAl₂, and in an earlier test by 38 in VN."}, "notes": ["The spectrum is that of independent particles, without local fields or spin–orbit coupling. The free electrons' damping isn't calculated, but taken as 0.1 eV. The transitions between bands are smeared by 0.1 eV, and their lifetimes, which would smooth peaks and dips, are left out.", "A reflectance is a flat surface's at normal incidence, and the colour is that of its mirror reflection in daylight. They and ε are means over polarisations. The film is free-standing and has that mean ε, and the sunlight is AM1.5G. The sphere is far smaller than the wavelength, and a value for a range is a mean over photon energy.", "These are the figures of the magnetic order that is given, and can change much with that order. The plasma energy and colour can be far off if the moments are false.", "The lowest plasmon is taken as the first energy at which ε₁ rises through zero with an ε₂ under 2, or under 5 if that zero is sharp.", "The remaining notes are on the crystal's structure and ground state.", "r²SCAN can give a metal moments that are too large, or that the real one lacks, and can choose the wrong order."], "caution": "The crystal's structure or ground state is in some doubt; see the notes after the results.", "structure": {"cell": {"a": 3.06, "b": 3.13, "c": 8.296}, "sites": [["Mo", "1a", 0, 0, 0], ["Mo", "1b", 0, 0.5, 0.49], ["Mo", "1c", 0.5, 0, 0.7039], ["Mn", "1d", 0.5, 0.5, 0.2111], ["B", "1a", 0, 0, 0.2794], ["B", "1b", 0, 0.5, 0.7934], ["B", "1c", 0.5, 0, 0.4008], ["B", "1d", 0.5, 0.5, 0.9174]], "relaxed_in": "r²SCAN", "starting_structure": "a guess, made by putting other elements into another crystal's structure, and relaxing or resizing it with learned potentials"}, "values": {"unscreened_plasma_energy_of_free_electrons_eV": 4.61, "least_unscreened_plasma_energy_over_polarisations_eV": 4.09, "polarisation_of_plasmon_and_onset": "along a", "lowest_plasmon_eV": null, "interband_onset_eV": null, "reflectance_percent": {"450 nm": 49, "550 nm": 56, "633 nm": 57, "650 nm": 58}, "permittivity_at_633_nm": {"ε1": -1.2, "ε2": 24}, "interband_ε2": {"0.5 eV": 69, "0.75 eV": 53, "1 eV": 46, "1.25 eV": 36, "1.5 eV": 32, "2 eV": 23, "3 eV": 15, "5 eV": 15}, "plasmonic_quality_−ε1/ε2_at_633_nm": 0.05, "colour_CIELAB": {"L*": 80, "a*": -2, "b*": 6, "C*": 6}, "sunlight_absorbed_by_an_opaque_piece_percent": 39, "daylight_through_a_10_nm_film_percent": 20, "width_of_hyperbolic_range_eV": 0.0, "absorption_of_a_small_sphere_in_water_um2_per_um3": {"400 to 700 nm": 14, "700 to 1350 nm": 4.2}, "mean_interband_ε2_from_800_to_2500_nm": 46}, "ground_state": {"method": "r²SCAN", "program": "dft", "energy_above_hull_meV_per_atom": 10, "magnetic_order": "ferromagnetic"}, "notes_on_the_results": {"notes": ["The free electrons' plasma energy is 4.61 eV (5.4 along a, 4.1 along b and 4.3 along c). The plasmon is given for light polarised along a, where the crystal conducts best. That polarisation's ε₁ first rises through zero at 2.86 eV, but with an ε₂ of 11 that is too damped to count as a plasmon. That polarisation has no plasmon up to 24 eV.", "For light polarised along a, the ε₂ of the transitions between bands is already over 1 at 0.3 eV, the lowest energy that is looked at, so no onset is given.", "At 633 nm, depending on the polarisation, it reflects 58% along a, 58% along b and 56% along c, a contrast of 2 points.", "The absorption of a small sphere of it in water has no strong, clear peak between 0.5 and 5 eV, but rises to 34 μm² per μm³ by 5 eV. The sphere's plasmon needs ε₁ near −3.5 and a small ε₂.", "From 1.96 eV to 2.85 eV, ε₁ is negative for one polarisation and positive for another, and that is the widest of several such stretches. But to count as hyperbolic it has to be larger in size than ε₂ in both, and no such range is 0.05 eV wide. Within that stretch it comes nearest at 2.56 eV, where ε is −3.3 + 14i along a, 3.5 + 20i along b and −2.6 + 18i along c.", "The remaining notes are on the crystal's structure and ground state.", "Learned potentials relaxed some other structures of this formula and put them higher, and DFT didn't calculate them, so one may still be lower."]}, "run_times": {"this_property": ["r²SCAN single point with independent-particle optics (8 atoms, 1,024 k-points, 85 bands, k·p interpolation between the k-points, spin-polarised): 61 s on 16 vCPUs (AMD EPYC)."]}}